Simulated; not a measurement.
{"formula": "TaCl4F", "space_group": "I-4", "property": "effective masses", "method": {"name": "r²SCAN+rVV10 without spin–orbit coupling or phonons, as the bare bands' conductivity masses, averaged over each edge's carriers at 300 K", "program": "The DFT code and BoltzTraP2 26.3.1"}, "notes": ["A carrier's mass is the harmonic mean over directions.", "The distance to the next band is the least at one k-point, among the states within 0.1 eV of the edge.", "A density-of-states mass gives the effective density of states at 300 K, and can lie under the conductivity mass where a band isn't parabolic.", "Spin–orbit coupling on its heavy atoms can change the masses markedly.", "Coordinates of k are in the reciprocal axes of the conventional cell.", "The remaining notes are on the crystal's structure and ground state.", "In a crystal of molecules, the gap in r²SCAN+rVV10 was typically 35 to 45% narrower than by G₀W₀ in our tests."], "values": {"electron_mass_mₑ": 4.0, "electron_masses_by_direction_mₑ": {"in the ab plane": 2.7, "along c": 42}, "electron_density_of_states_mass_mₑ": 6.5, "effective_density_of_conduction_states_at_300_K_per_cm3": 4.2e+20, "conduction_bottom_at": "near k = (0, 0, 0.56)", "distance_to_the_next_conduction_band_eV": 0.07, "hole_mass_mₑ": 33, "hole_masses_by_direction_mₑ": {"in the ab plane": 31, "along c": 38}, "hole_density_of_states_mass_mₑ": 23, "effective_density_of_valence_states_at_300_K_per_cm3": 2.7e+21, "valence_top_at": "near k = (0.34, 0.1, 0.44)", "distance_to_the_next_valence_band_eV": 0.0}, "structure": {"cell": {"a": 12.496, "c": 7.98}, "sites": [["Ta", "8g", 0.0475, 0.227, 0.0314], ["Cl", "8g", 0.0368, 0.2336, 0.743], ["Cl", "8g", 0.042, 0.1701, 0.3066], ["Cl", "8g", 0.0604, 0.6299, 0.0709], ["Cl", "8g", 0.1921, 0.7085, 0.4519], ["F", "8g", 0.0825, 0.8751, 0.0085]], "relaxed_in": "r²SCAN+rVV10", "starting_structure": "a calculated one from the Materials Project"}, "ground_state": {"method": "r²SCAN+rVV10", "program": "dft", "energy_above_hull_meV_per_atom": 0, "magnetic_order": "none"}, "notes_on_the_results": {"on_the_method": {"known_error": "We have no test on crystals of molecules or on bands as narrow as its electrons' and holes', whose masses depend strongly on the functional, and whose real carriers often hop as small polarons."}}, "run_times": {"this_property": ["r²SCAN+rVV10 single point with band energies, 5 runs (24 atoms, 3×3×3 k-mesh): from 13 s (bands at 18 k-points) to 2.1 min (bands at 320 k-points) on 16 vCPUs (Intel Xeon), summing to 4.5 min.", "r²SCAN+rVV10 single point with band energies (24 atoms, 3×3×3 k-mesh, bands at 2 k-points): 34 s on 4 vCPUs (Intel Xeon).", "BoltzTraP2, band interpolation and Boltzmann transport (24 atoms, 22 bands, 176 irreducible k-points): 4 s on 4 vCPUs (AMD EPYC).", "Together these used 75 vCPU-minutes."]}}